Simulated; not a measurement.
{"material": "amorphous SiO₂/largely crystalline HfO₂ with an oxide layer of Cs", "family": "dipole layers between amorphous silica and largely crystalline hafnia", "design": {"dopant": "Cs", "codopant": null, "share": 50}, "added_cations_1e14_per_cm2": {"Cs": 7.26}, "method": "Learned potentials made this structure. NEP89 quenched the two films, and PET-MAD relaxed them, and then, with every mass set to 25 u, melted the middle of the stack at 5000 K, held it at 3200 K for 4.5 ps, cooled it to 1400 K in 9 ps and then to 100 K, and relaxed it. r²SCAN at 500 eV (PAW, Γ point, dipole correction) then relaxed it for up to 12 steps, towards 0.12 eV/Å. Atoms tagged 0 stayed where the potentials put them, and those tagged 2 moved as one body. The undoped stacks' and crystalline oxides' values were calculated beforehand in the DFT code, with the same PAW files. A threshold shift is the vacuum step of a blank, which is the same stack with a layer of HfO₂, less this stack's.", "check_against_measurements": "This method missed its check: for six elements, differences between mean shifts were 0.32 V off, where 0.25 was allowed and predicting no change gives 0.44. That supports a large change's direction, and not its size. The other quantities are unchecked. No measured shift was compared for Cs.", "limits": "There is no silicon channel, gate metal or fixed charge, and the layer was put at the interface by hand. The potentials have no explicit long-range electrostatics. PET-MAD's energies favour large dipoles more than r²SCAN's do, so it probably exaggerates differences between layers. The slab's free faces can set its gap. The melt's height is fixed by an assumed volume for each oxide, which the added thickness mostly repeats.", "note": "This is one small glass. Its step scatters from glass to glass by 0.6 to 1.2 V, depending on the layer, so only the mean of many is a prediction. A state's shares are as the DFT code divides it among the atoms, and another division would give other shares.", "zero_of_the_shifts": "The blank only adds HfO₂ to HfO₂, which should shift nothing, yet its vacuum step lies 0.26 ± 0.05 V from that of the stack with no layer, for an unknown cause. So the zero of these shifts is unsure by about that much, and those from the blank were mostly more negative than the measured ones.", "threshold_shift_of_all_cells_V": {"mean": -2.41, "standard_error": 0.131, "cells": 118, "mean_from_the_stack_with_no_layer": -2.133}, "r2SCAN": {"vacuum_step_hafnia_less_silica_eV": 1.059, "slab_gap_eV": 2.915, "highest_filled_state_shares": {"O": 0.93, "Si": 0.0, "Hf": 0.03, "Cs": 0.03}, "lowest_empty_state_shares": {"O": 0.66, "Si": 0.28, "Hf": 0.0, "Cs": 0.06}, "threshold_shift_V": -2.648, "largest_force_left_eV_per_angstrom": 0.075, "dopants": {"Cs": {"effective_coordination_number": 5.45, "oxygen_bond_angstrom": 3.092, "share_of_its_oxygens_on_Si": 0.32, "share_of_its_oxygens_on_Hf": 0.68}}, "Si_O_Si_bridges": 47, "oxygens_on_one_Si": 2, "O_O_bonds": 0}, "structure_from_the_learned_potentials": {"cell_angstrom": [10.5, 10.5, 31.0], "elements": "O Si O O Si O O O O O O O Si Si O O Si Si O O Si O O O O O O Si Si O Si Si O Si Si Si O Si O O O Si Si O O O O O Si Si O O Si Si O O O O O O Si O O O O Si O O O O Si O O O O Hf O O Hf O O O O O O O Hf O O O O O O Hf O O O O Hf O O O Hf Hf O O Hf Hf O O O O O O O O Hf O Hf O Hf Hf O Hf O Hf O Hf O Hf Hf O Hf O O Hf O Hf Hf O O Hf O Hf O O Cs O Cs Cs Cs Cs Cs Cs Cs O", "tags": "111010100010011100000100100111111011000101011111000100100001010010110010122222112211112221212122112212111122211111121222122221212111212122211211111111111111", "positions_angstrom": [[2.263, 6.108, 12.69], [1.673, 6.77, 11.343], [10.338, 1.674, 11.135], [10.174, 3.996, 5.477], [6.254, 1.668, 11.997], [6.128, 1.006, 5.955], [5.774, 1.726, 10.452], [4.032, 7.667, 8.578], [0.287, 7.834, 7.793], [8.171, 8.088, 8.143], [5.58, 0.362, 12.65], [9.475, 1.37, 5.868], [5.433, 10.312, 6.849], [2.932, 4.362, 9.731], [9.715, 8.364, 10.073], [9.258, 9.883, 11.954], [9.619, 8.668, 8.543], [2.504, 10.096, 7.111], [2.319, 4.42, 5.856], [2.261, 8.677, 6.309], [0.765, 8.012, 6.249], [6.78, 6.948, 10.166], [1.303, 0.606, 6.738], [10.314, 9.224, 5.638], [8.18, 7.421, 12.243], [5.412, 8.695, 6.532], [7.575, 3.194, 5.779], [2.103, 4.591, 13.354], [4.635, 9.515, 12.254], [4.252, 4.417, 10.711], [6.619, 7.054, 11.753], [8.925, 0.855, 11.2], [10.11, 4.07, 10.102], [4.936, 7.294, 7.274], [4.912, 4.384, 12.2], [0.645, 3.097, 10.898], [6.409, 2.52, 8.081], [6.594, 1.3, 9.143], [6.242, 6.45, 7.721], [2.022, 3.015, 10.019], [8.523, 5.543, 8.701], [9.454, 8.263, 11.631], [10.264, 0.127, 6.522], [8.087, 0.875, 9.794], [1.092, 3.696, 12.344], [0.25, 7.357, 12.035], [5.965, 5.662, 12.348], [5.733, 8.256, 12.312], [9.132, 2.937, 6.186], [0.816, 5.0, 6.109], [6.099, 10.469, 8.332], [2.332, 8.05, 10.649], [6.217, 2.586, 6.456], [9.75, 4.507, 8.575], [1.498, 4.521, 14.791], [9.269, 3.171, 7.79], [0.504, 5.069, 7.707], [4.152, 6.164, 6.398], [0.719, 6.55, 5.545], [4.35, 9.565, 10.622], [3.755, 4.588, 6.628], [3.702, 4.163, 13.266], [2.544, 9.824, 8.703], [3.454, 4.271, 8.192], [1.932, 5.608, 10.187], [7.463, 6.754, 8.714], [5.842, 3.102, 12.602], [7.882, 1.577, 12.236], [3.888, 0.28, 6.708], [4.923, 3.544, 6.13], [3.36, 8.762, 9.62], [9.679, 10.195, 7.985], [5.926, 9.146, 19.979], [2.767, 2.47, 23.503], [0.042, 2.462, 23.698], [4.172, 7.711, 23.993], [2.8, 0.713, 25.454], [8.051, 0.713, 25.454], [9.84, 2.411, 21.141], [1.737, 0.479, 16.965], [0.035, 5.958, 23.702], [8.045, 4.212, 25.468], [4.0, 4.284, 21.829], [9.211, 2.087, 19.354], [3.857, 0.704, 21.837], [6.657, 7.76, 17.646], [9.418, 4.208, 23.993], [2.795, 4.21, 25.463], [0.361, 0.707, 25.512], [1.472, 10.496, 20.22], [2.759, 5.956, 23.506], [6.686, 7.321, 21.592], [8.009, 5.956, 23.508], [8.27, 6.001, 21.256], [8.018, 2.472, 23.507], [0.042, 9.456, 23.694], [4.1, 2.282, 19.679], [4.067, 7.741, 21.87], [1.509, 2.461, 25.085], [8.048, 7.709, 25.458], [1.352, 8.197, 21.412], [5.607, 7.716, 25.523], [1.989, 9.663, 18.286], [8.272, 0.941, 17.926], [6.303, 0.97, 18.21], [9.374, 4.278, 21.796], [4.171, 4.212, 23.992], [6.76, 2.464, 25.09], [5.288, 9.461, 23.701], [8.836, 6.426, 19.427], [9.647, 0.524, 21.832], [9.22, 6.904, 16.412], [9.198, 7.911, 21.837], [6.689, 4.874, 20.84], [0.314, 8.576, 18.723], [0.357, 7.71, 25.518], [5.13, 5.986, 21.292], [5.611, 0.712, 25.515], [9.423, 7.707, 23.99], [5.604, 4.212, 25.522], [7.373, 9.272, 21.391], [4.177, 0.714, 23.989], [2.796, 7.709, 25.46], [6.755, 5.961, 25.093], [5.292, 2.465, 23.7], [5.328, 0.663, 19.911], [5.285, 5.964, 23.707], [2.92, 9.337, 21.414], [2.766, 9.46, 23.505], [8.76, 7.911, 17.949], [4.958, 8.072, 18.572], [1.222, 2.875, 20.782], [1.508, 9.457, 25.085], [4.541, 6.361, 19.441], [8.018, 9.46, 23.506], [3.087, 2.559, 21.308], [0.354, 4.208, 25.519], [9.428, 0.708, 23.988], [6.758, 9.461, 25.087], [3.72, 9.728, 19.483], [3.334, 8.382, 17.397], [1.504, 5.956, 25.089], [6.672, 0.666, 21.325], [10.377, 9.317, 20.675], [3.506, 9.423, 13.318], [8.599, 2.175, 16.514], [0.939, 3.196, 17.528], [8.54, 9.487, 19.765], [8.934, 4.691, 14.542], [1.487, 7.586, 15.252], [7.0, 8.786, 14.993], [6.812, 4.422, 18.015], [1.423, 5.809, 20.207], [4.138, 1.066, 15.456], [10.364, 0.728, 14.761], [8.802, 9.782, 17.017]]}, "structure_after_r2SCAN": {"cell_angstrom": [10.5, 10.5, 31.0], "elements": "O Si O O Si O O O O O O O Si Si O O Si Si O O Si O O O O O O Si Si O Si Si O Si Si Si O Si O O O Si Si O O O O O Si Si O O Si Si O O O O O O Si O O O O Si O O O O Si O O O O Hf O O Hf O O O O O O O Hf O O O O O O Hf O O O O Hf O O O Hf Hf O O Hf Hf O O O O O O O O Hf O Hf O Hf Hf O Hf O Hf O Hf O Hf Hf O Hf O O Hf O Hf Hf O O Hf O Hf O O Cs O Cs Cs Cs Cs Cs Cs Cs O", "tags": "111010100010011100000100100111111011000101011111000100100001010010110010122222112211112221212122112212111122211111121222122221212111212122211211111111111111", "positions_angstrom": [[2.364, 6.185, 12.642], [1.7, 6.812, 11.325], [10.319, 1.753, 11.174], [10.174, 3.996, 5.477], [6.224, 1.7, 11.976], [6.128, 1.006, 5.955], [5.751, 1.723, 10.428], [4.032, 7.667, 8.578], [0.287, 7.834, 7.793], [8.171, 8.088, 8.143], [5.502, 0.433, 12.643], [9.475, 1.37, 5.868], [5.433, 10.312, 6.849], [2.932, 4.387, 9.737], [9.725, 8.367, 10.067], [9.286, 9.916, 11.92], [9.619, 8.668, 8.543], [2.504, 10.096, 7.111], [2.319, 4.42, 5.856], [2.261, 8.677, 6.309], [0.765, 8.012, 6.249], [6.795, 6.979, 10.167], [1.303, 0.606, 6.738], [10.314, 9.224, 5.638], [8.217, 7.445, 12.23], [5.412, 8.695, 6.532], [7.575, 3.194, 5.779], [2.144, 4.708, 13.355], [4.648, 9.537, 12.235], [4.262, 4.453, 10.691], [6.648, 7.109, 11.765], [8.926, 0.892, 11.212], [10.12, 4.108, 10.1], [4.936, 7.294, 7.274], [4.92, 4.442, 12.184], [0.654, 3.159, 10.934], [6.409, 2.52, 8.081], [6.594, 1.3, 9.143], [6.242, 6.45, 7.721], [2.017, 3.048, 10.031], [8.523, 5.543, 8.701], [9.492, 8.292, 11.634], [10.264, 0.127, 6.522], [8.095, 0.913, 9.787], [1.128, 3.797, 12.352], [0.28, 7.369, 12.016], [5.941, 5.736, 12.331], [5.82, 8.352, 12.323], [9.132, 2.937, 6.186], [0.816, 5.0, 6.109], [6.099, 10.469, 8.332], [2.328, 8.092, 10.619], [6.217, 2.586, 6.456], [9.75, 4.507, 8.575], [1.563, 4.729, 14.794], [9.269, 3.171, 7.79], [0.504, 5.069, 7.707], [4.152, 6.164, 6.398], [0.719, 6.55, 5.545], [4.411, 9.552, 10.585], [3.755, 4.588, 6.628], [3.724, 4.209, 13.259], [2.544, 9.824, 8.703], [3.454, 4.271, 8.192], [1.947, 5.647, 10.161], [7.463, 6.754, 8.714], [5.852, 3.156, 12.542], [7.841, 1.563, 12.23], [3.888, 0.28, 6.708], [4.923, 3.544, 6.13], [3.38, 8.776, 9.618], [9.679, 10.195, 7.985], [6.223, 10.212, 19.891], [3.025, 3.57, 23.456], [0.299, 3.562, 23.65], [4.429, 8.811, 23.946], [3.057, 1.813, 25.407], [8.309, 1.814, 25.407], [10.064, 3.498, 21.142], [2.013, 1.411, 16.902], [0.293, 7.058, 23.655], [8.303, 5.312, 25.422], [4.25, 5.375, 21.777], [9.447, 3.122, 19.369], [4.116, 1.786, 21.769], [6.93, 8.754, 17.555], [9.676, 5.308, 23.946], [3.053, 5.31, 25.416], [0.618, 1.807, 25.466], [1.727, 11.547, 20.102], [3.016, 7.056, 23.459], [6.933, 8.414, 21.562], [8.266, 7.056, 23.46], [8.507, 7.088, 21.219], [8.276, 3.572, 23.46], [0.3, 10.556, 23.647], [4.336, 3.366, 19.626], [4.318, 8.842, 21.809], [1.767, 3.561, 25.038], [8.306, 8.809, 25.411], [1.586, 9.312, 21.414], [5.864, 8.816, 25.476], [2.252, 10.613, 18.232], [8.488, 1.923, 17.972], [6.511, 2.042, 18.176], [9.635, 5.389, 21.751], [4.429, 5.312, 23.946], [7.018, 3.564, 25.043], [5.545, 10.561, 23.654], [9.059, 7.478, 19.378], [9.906, 1.594, 21.785], [9.581, 7.979, 16.34], [9.441, 9.017, 21.76], [6.931, 5.955, 20.83], [0.56, 9.572, 18.676], [0.614, 8.81, 25.471], [5.38, 7.08, 21.273], [5.869, 1.812, 25.468], [9.681, 8.807, 23.943], [5.862, 5.312, 25.475], [7.639, 10.357, 21.338], [4.435, 1.814, 23.942], [3.054, 8.809, 25.413], [7.013, 7.062, 25.046], [5.55, 3.565, 23.653], [5.537, 1.709, 19.88], [5.542, 7.064, 23.66], [3.167, 10.414, 21.38], [3.023, 10.56, 23.458], [9.048, 8.93, 17.897], [5.259, 9.112, 18.515], [1.464, 3.898, 20.785], [1.766, 10.557, 25.038], [4.819, 7.422, 19.398], [8.275, 10.56, 23.459], [3.348, 3.645, 21.281], [0.612, 5.308, 25.472], [9.686, 1.809, 23.941], [7.016, 10.561, 25.04], [3.981, 10.74, 19.424], [3.645, 9.405, 17.298], [1.762, 7.056, 25.042], [6.918, 1.741, 21.251], [10.629, 10.414, 20.617], [3.456, 9.381, 13.207], [8.844, 3.149, 16.563], [1.336, 4.052, 17.704], [8.809, 10.614, 19.678], [9.186, 5.499, 14.919], [1.954, 8.001, 15.287], [7.46, 9.47, 14.84], [6.813, 5.294, 18.117], [1.66, 6.859, 20.379], [4.481, 1.644, 15.553], [10.552, 1.598, 14.816], [8.969, 10.793, 16.962]]}, "run_times": ["melt and quench of 2 cells with the learned potential PET-MAD, 64 runs (156 atoms): 2,062 to 5,764 s each on 4 vCPUs (AMD EPYC, Intel Xeon).", "r²SCAN relaxation, 125 runs (156 atoms): 145 to 1,074 s each on 16 vCPUs (AMD EPYC, Intel Xeon).", "HSE06 single point, 4 runs (156 atoms): 440 to 993 s each on 16 vCPUs (AMD EPYC, Intel Xeon)."]}